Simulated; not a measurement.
{"material": "amorphous As₁₃Ge₁₁Sb₅Te₇₁", "family": "infrared chalcogenide glasses", "design": {"base": "Te", "second": "As", "second_percent": 13, "third": "Sb", "third_percent": 5, "fourth": "Ge", "fourth_percent": 11}, "nominal_atomic_percent": {"As": 13.0, "Ge": 11.0, "Sb": 5.0, "Te": 71.0}, "method": "One cell of this glass, which learned potentials quenched from the melt and DFT then relaxed. One cell's values scatter about the glass's. The melts were cooled under a load, which was chosen to bring six trial glasses near their measured densities. So fast a quench leaves more disorder than a real glass has, and the composition may really crystallise or unmix. VASP then calculated the cells in r²SCAN+rVV10 at one k-point, without spin. A cell counts as relaxed if no force is over 0.15 eV/Å. A learned potential proposes how the ions follow a strain or a field, and directions in which it slides are pinned. That can leave one cell's modulus a fifth too high. The moduli are Voigt's averages, an upper bound. Neighbours are counted within 0.4 Å of the sum of their covalent radii but not across four-membered rings, and their means are over the atoms. The mean bond length averages each kind of bond's median. The formation energy is from the elements' crystals and molecules, whose runs had their own cutoff and k-meshes, with no correction. The electrons' responses are plain r²SCAN's. The spectrum is of independent electrons on a finer mesh, with the empty bands raised by HSE06's shift. Tauc's line is fitted where α is 100,000 to 400,000 per cm. The index is at 1550 nm, from that spectrum alone. The index leaves out the defects' absorption, below the Tauc gap or under 0.25 eV in r²SCAN. A nearly gapless cell's index can be a fifth from the others'.", "check_against_measurements": {"summary": "Against measurements on chalcogenide films and glasses, this method's mean error, and its root-mean-square error in a change, were: density 3% low and 4% (32 cases, and 1 with no value); Young's modulus 14% low and 20% (32 cases); index 7% high and 11% (18 cases); dielectric constant κ 4% high and 24% (8 cases, and 2 with no value); Tauc gap 22% low and 29% (27 cases). Over amorphous materials of all sorts, they were 1% high and 2% for 50 bond lengths, and 1% high and 13% for 53 coordination numbers. Between like materials the Tauc gap did no better than predicting no change. There were too few cases to judge dielectric constant κ. No formation energy or thermal conductivity was compared.", "properties": {"density": {"bar": "met", "least_change_taken_as_resolved": "10%"}, "Young's modulus": {"bar": "missed, with an error in a change of 20%, against a bar of 13% and 44% for predicting no change", "least_change_taken_as_resolved": "22%"}, "refractive index": {"bar": "missed, with an error in a change of 11%, against a bar of 3.5% and 22% for predicting no change", "least_change_taken_as_resolved": "13%"}, "mean bond length": {"bar": "missed, with an error in a change of 2.7% among films, against a bar of 2% and 22% for predicting no change", "least_change_taken_as_resolved": "4%"}, "mean coordination number": {"bar": "missed, with an error in a change of 13% (15% among films), against a bar of 10% and 69% for predicting no change", "least_change_taken_as_resolved": "17%"}}, "failed": {"Tauc gap, between like materials": "an error in a change of 29%, against a bar of 9% and 24% for predicting no change"}}, "atoms_in_the_cell": {"As": 13, "Ge": 11, "Sb": 5, "Te": 71}, "density_g_per_cm3": 5.462, "youngs_modulus_gpa": 19.667, "mean_coordination": 2.44, "mean_bond_length_angstrom": 2.708, "formation_energy_ev_per_atom": 0.073, "refractive_index": 4.302, "tauc_gap_ev": 0.749, "bulk_modulus_gpa": 14.821, "shear_modulus_gpa": 7.689, "hse06_gap_between_levels_at_gamma_ev": 0.895, "failures": ["It gave no response to a field. The electrons didn't reach self-consistency."], "structure_from_the_learned_potential": {"cubic_cell_side_angstrom": 15.094, "positions_angstrom": {"As": [[7.789, 9.207, 3.81], [11.83, 11.065, 9.272], [0.923, 9.601, 9.525], [12.367, 14.21, 14.522], [7.347, 3.887, 7.516], [0.913, 2.622, 11.288], [5.63, 0.06, 9.29], [7.615, 5.491, 5.081], [11.472, 12.067, 5.363], [10.243, 11.173, 7.366], [1.95, 10.68, 4.828], [6.314, 0.355, 6.895], [7.278, 4.73, 9.802]], "Ge": [[5.273, 2.594, 7.159], [11.667, 5.206, 5.782], [2.101, 1.295, 14.761], [11.392, 11.961, 14.685], [0.055, 6.824, 6.716], [9.315, 1.065, 10.199], [0.913, 9.958, 2.702], [9.896, 6.585, 2.333], [6.277, 10.059, 0.227], [5.489, 11.889, 5.507], [0.099, 3.043, 6.205]], "Sb": [[0.968, 3.722, 0.058], [10.152, 1.91, 1.085], [0.732, 12.863, 11.764], [14.298, 14.594, 4.408], [8.075, 13.712, 14.961]], "Te": [[6.791, 3.224, 4.008], [14.01, 1.776, 12.746], [0.697, 0.568, 6.59], [7.532, 2.689, 11.424], [3.731, 13.46, 8.557], [5.373, 6.412, 6.222], [3.376, 4.822, 1.193], [2.651, 8.812, 14.171], [4.588, 7.247, 9.936], [12.72, 3.214, 7.084], [2.003, 11.054, 0.588], [9.048, 4.387, 0.025], [11.398, 13.082, 10.93], [7.782, 13.751, 10.163], [13.328, 5.237, 10.073], [4.718, 8.032, 0.817], [7.859, 12.166, 4.511], [5.066, 6.348, 12.522], [7.108, 6.686, 2.756], [4.117, 0.942, 1.26], [4.166, 14.146, 5.512], [13.919, 8.334, 8.535], [0.571, 14.384, 0.316], [13.012, 14.53, 9.074], [7.829, 0.581, 1.929], [13.135, 10.082, 15.006], [7.442, 7.715, 12.604], [2.692, 0.92, 12.212], [13.314, 6.95, 4.766], [9.874, 5.256, 9.789], [11.281, 8.679, 12.538], [1.611, 4.777, 12.65], [7.036, 8.642, 6.825], [11.995, 3.017, 11.191], [11.9, 14.416, 2.051], [9.574, 11.426, 12.965], [2.147, 8.216, 5.847], [1.693, 4.569, 7.601], [12.816, 5.697, 1.654], [4.499, 12.852, 13.758], [3.49, 2.696, 8.996], [10.293, 4.238, 3.753], [11.681, 4.678, 14.37], [1.221, 7.355, 2.822], [8.687, 13.274, 7.476], [8.854, 1.738, 7.592], [0.622, 3.639, 3.761], [11.553, 14.716, 5.413], [3.332, 12.032, 11.018], [10.234, 9.13, 10.027], [6.2, 10.252, 12.724], [1.863, 7.172, 9.931], [10.273, 8.485, 4.449], [10.152, 6.697, 7.348], [1.961, 13.856, 2.63], [5.783, 12.44, 1.304], [13.968, 11.498, 5.8], [6.183, 14.947, 12.992], [14.97, 7.076, 0.362], [10.268, 0.493, 13.642], [13.698, 1.953, 2.946], [13.618, 6.987, 12.203], [13.509, 10.621, 2.761], [0.078, 12.861, 9.022], [5.335, 10.669, 7.831], [4.197, 3.481, 4.973], [5.171, 3.176, 15.002], [0.01, 10.096, 11.979], [10.031, 12.094, 1.854], [8.694, 9.522, 1.102], [4.346, 10.309, 3.812]]}}, "structure_relaxed_by_dft": {"cubic_cell_side_angstrom": 15.151, "positions_angstrom": {"As": [[7.929, 9.078, 3.272], [11.996, 11.243, 9.369], [0.843, 10.021, 9.606], [12.621, 13.999, 14.381], [7.262, 3.91, 7.41], [0.862, 2.731, 11.266], [5.313, 0.137, 9.494], [7.629, 5.531, 4.971], [12.113, 11.885, 5.264], [10.725, 10.975, 7.215], [2.0, 10.913, 4.593], [6.401, 0.233, 7.231], [7.075, 4.935, 9.626]], "Ge": [[5.26, 2.479, 7.053], [11.696, 5.095, 5.93], [2.291, 1.339, 14.787], [11.461, 11.829, 14.584], [15.148, 7.444, 6.696], [8.76, 1.277, 10.651], [0.964, 9.969, 2.529], [10.11, 6.449, 2.236], [6.345, 10.148, 0.137], [5.471, 11.678, 5.761], [0.235, 3.488, 6.282]], "Sb": [[1.094, 3.748, 0.093], [10.402, 1.853, 0.996], [0.432, 13.167, 12.069], [14.671, 14.916, 4.908], [8.275, 13.616, 0.1]], "Te": [[6.845, 3.237, 3.86], [14.138, 1.627, 12.687], [1.422, 1.309, 7.173], [6.618, 2.902, 11.193], [3.654, 13.374, 8.637], [5.368, 6.238, 6.259], [3.47, 4.84, 1.227], [2.731, 8.766, 14.051], [4.325, 6.828, 9.882], [12.904, 3.067, 7.07], [1.87, 11.015, 0.263], [9.217, 4.166, 14.904], [11.086, 13.341, 10.774], [7.32, 13.988, 10.768], [13.319, 4.938, 10.156], [4.733, 8.139, 0.736], [7.884, 12.402, 5.005], [5.053, 6.515, 12.556], [7.126, 6.64, 2.603], [4.721, 1.091, 0.68], [3.965, 13.845, 5.845], [13.888, 8.82, 8.513], [0.804, 14.502, 0.51], [12.808, 14.791, 9.016], [8.169, 0.521, 2.093], [12.976, 9.734, 15.019], [7.367, 7.995, 12.43], [2.534, 0.917, 12.192], [13.314, 6.887, 4.878], [9.718, 5.11, 9.874], [11.311, 8.369, 12.437], [1.607, 4.802, 12.691], [7.025, 8.401, 7.105], [11.938, 2.902, 11.461], [12.304, 14.24, 1.875], [9.496, 11.489, 12.973], [2.231, 8.525, 5.765], [1.307, 5.376, 7.708], [12.876, 5.544, 1.713], [4.366, 12.943, 13.956], [3.339, 2.629, 8.819], [10.325, 4.183, 3.832], [11.906, 4.499, 14.371], [1.264, 7.368, 2.813], [8.981, 12.891, 7.499], [8.662, 1.6, 7.904], [0.582, 3.543, 3.691], [11.766, 14.482, 5.118], [3.064, 12.209, 11.514], [10.334, 9.334, 10.005], [6.07, 10.472, 12.705], [1.704, 7.56, 10.325], [10.302, 8.386, 4.208], [10.325, 6.601, 7.607], [1.744, 14.064, 3.047], [6.024, 12.398, 1.531], [14.629, 11.988, 5.946], [6.147, 15.069, 13.205], [14.991, 6.978, 0.424], [10.556, 0.341, 13.642], [13.687, 1.821, 3.046], [13.678, 6.914, 12.091], [13.557, 10.427, 2.541], [15.134, 13.383, 9.277], [5.386, 10.423, 8.067], [4.224, 3.111, 4.746], [5.248, 3.579, 14.696], [14.783, 10.4, 11.922], [10.265, 12.171, 1.825], [8.814, 9.468, 0.771], [4.55, 10.135, 3.89]]}}, "run_times": ["melt and quench on a learned NEP in LAMMPS, and an anneal on PET-MAD-S 1.6, 6 runs (100 atoms): 784 to 818 s each on 4 vCPUs (AMD EPYC).", "r²SCAN+rVV10 relaxation in VASP, 6 runs (100 atoms): 1,223 to 3,285 s each on 16 vCPUs (AMD EPYC, Intel Xeon).", "a step, with no result, 3 runs: 114 to 13,659 s each on 16 vCPUs (AMD EPYC).", "r²SCAN+rVV10 elastic constants in VASP, 5 runs (100 atoms): 1,703 to 2,769 s each on 16 vCPUs (AMD EPYC).", "HSE06 levels in VASP, 3 runs (100 atoms): 295 to 334 s each on 16 vCPUs (AMD EPYC).", "r²SCAN optical spectrum in VASP, 3 runs (100 atoms): 784 to 1,262 s each on 16 vCPUs (AMD EPYC)."]}